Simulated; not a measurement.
{"formula": "Zr2Ti5NbCo2", "space_group": "P4/mbm", "property": "Bader charges", "method": {"name": "r²SCAN, with Bader's analysis of the density", "program": "our DFT code", "known_error": "In our tests on over 100 crystals, our DFT code's and VASP's mean charges of an element differed by 0.01 e in the median, and by about 0.3 e at most, in perchlorates, where our DFT code's match a calculation with all the electrons."}, "notes": ["Sites are numbered by element in the order of the structure's list, and are given only where an element's atoms differ by 0.05 e or more.", "A Bader charge is not an oxidation state: in a salt it's usually smaller, and in an alloy it also counts how the atoms share the space.", "Our own script averages the atoms' charges, and gives any maximum of the density on a bond between two like atoms of a non-metal or metalloid to those atoms.", "Electrons between the atoms, as in an electride, count as an atom's unless the density has a maximum there.", "The remaining notes are on the crystal's structure and ground state.", "r²SCAN puts the magnetic metals Cr, Fe and Co too low in energy beside many of their compounds, so one that has been made can seem unstable, most of all where that element is among its competing phases."], "values": {"mean_charges_e": {"Zr": 0.57, "Ti": 0.87, "Nb": -1.39, "Co": -2.05}, "charges_of_unlike_sites_e": {"Ti1": 1.01, "Ti2": 0.83}, "mean_basin_volumes_Å3": {"Zr": 19.9, "Ti": 12.9, "Nb": 26.2, "Co": 20.0}}, "structure": {"cell": {"a": 10.544, "c": 3.063}, "sites": [["Zr", "4g", 0.1772, 0.6772, 0], ["Ti", "2c", 0, 0.5, 0.5], ["Ti", "8j", 0.0621, 0.2109, 0.5], ["Nb", "2a", 0, 0, 0], ["Co", "4g", 0.3753, 0.8753, 0]], "relaxed_in": "r²SCAN", "starting_structure": "a calculated one from the Alexandria database"}, "ground_state": {"method": "r²SCAN", "program": "our DFT code", "energy_above_hull_meV_per_atom": 72, "magnetic_order": "none"}, "run_times": {"this_property": ["Our DFT code, r²SCAN single point with Bader charges (20 atoms, 256 k-points): 43 s on 16 vCPUs (Intel Xeon)."]}}